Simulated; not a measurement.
{"formula": "YS", "space_group": "Fm-3m", "property": "the elastic constants, and the bulk, shear and Young's moduli", "method": {"name": "small strains, starting from the crystal as relaxed in r²SCAN+D4", "program": "our DFT code", "run_in": "r²SCAN+D4", "as_run": ["Our DFT code strained the relaxed crystal, in r²SCAN+D4."], "in_general": "The cell is strained slightly along each independent direction, its atoms are relaxed, and the elastic constants are read from the stresses, in the ground state's own method and magnetic order. The moduli are Hill's means for a dense polycrystal at 0 K. They say how a perfect crystal gives at first, and nothing of when it yields or breaks. Our DFT code, VASP or ABINIT gives the forces and stresses, and our own scripts fit the constants to them. Outside our DFT code they also relax the atoms, and they correct VASP's stress for its cutoff."}, "notes": ["Our DFT code strained the relaxed crystal, in r²SCAN+D4."], "caution": "Some of these results are doubtful; see the notes after them.", "values": {"bulk_modulus_in_GPa": 103, "shear_modulus_in_GPa": 49, "Young's_modulus_in_GPa": 128}, "structure": {"cell": {"a": 5.509}, "sites": [["Y", "4a", 0, 0, 0], ["S", "4b", 0.5, 0.5, 0.5]], "relaxed_in": "r²SCAN+D4", "starting_structure": "a measured one from the Crystallography Open Database"}, "notes_on_the_results": {"notes": ["Elastic constants in GPa (atoms relaxed under strains of about 2%): C₁₁ = 251, C₁₂ = 28.3, C₄₄ = 26.8.", "A polycrystal, by Hill's mean: bulk modulus 103 GPa, shear modulus 49.5 GPa, Young's modulus 128 GPa, Poisson's ratio 0.29. The crystal is so anisotropic that the mean is only a rough guide, since Reuss's and Voigt's bounds put the shear modulus between 38.4 and 60.6 GPa.", "A scan of these strained cells with the program dftd4 found no sharp step in D4."]}, "run_times": {"this_calculation": ["Our DFT code, r²SCAN+D4 relaxation in a fixed cell for the elastic constants, 2 runs (2 atoms, 21×21×21 k-mesh, 1 step): 6 to 9 s each on 16 vCPUs (AMD EPYC).", "Our DFT code, r²SCAN+D4 relaxation in a fixed cell for the elastic constants (2 atoms, 21×21×21 k-mesh, 1 step): 3 s on 4 vCPUs (AMD EPYC).", "dftd4, D4 dispersion coefficients under strain (2 atoms): 1 s on 4 vCPUs (Intel Xeon).", "Together these used 4.3 vCPU-minutes."]}}